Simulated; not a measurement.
{"formula": "Ti4GaGeN2", "space_group": "P-6m2", "property": "relaxed structure and formation energy", "method": {"name": "r²SCAN", "program": "dft", "known_error": "On compounds other than oxides and halides in our tests, it missed measured formation enthalpies by 0.06 eV per atom and volumes by 1.6% on average. Its competing phases and elements may have used any of our builds. Put on one zero, their energies agreed within 0.13 meV per atom in nine of ten, but about one magnetic run in fifty ended in another state."}, "notes": ["A learned potential took the relaxation's first steps, and DFT finished it. No distortion of lower symmetry was looked for, except any that an order of spins or orbitals brings, so the crystal may be unstable against one.", "The hull is built from a list of measured and predicted phases of these elements, in the same method. Most of those were relaxed by a learned potential and then loosely by DFT, which in a few left the potential's cell as it was.", "In our tests the cohesive energies of 22 transition metals missed by 0.4 eV per atom on average, and a compound carries its elements' errors in proportion.", "The states at the Fermi level are averaged over about 0.1 eV.", "A label such as Ti1 counts that element's sites, in the structure's order.", "Our list of phases has no other structure of this formula, so none was compared."], "values": {"formation_energy_eV_per_atom": -1.308, "energy_above_hull_meV_per_atom": 28, "cohesive_energy_eV_per_atom": 5.69, "band_gap_eV": 0.0, "states_at_fermi_level_per_eV_per_atom": 0.45, "unenhanced_sommerfeld_coefficient_mJ_per_K2_per_mol_of_atoms": 1.05, "density_g_per_cm3": 5.86, "volume_Å3_per_atom": 12.81, "magnetic_order": "none", "dimensions_of_bonding": 3, "is_polar": false, "nearest_neighbours_Å": {"Ti–N": 2.08, "Ti–Ge": 2.69, "Ti–Ga": 2.77}, "neighbours": {"Ti1": "3 N at 2.10 Å, 3 Ge at 2.69 Å and 9 Ti (3 at 2.89 and 6 at 3.01 Å)", "Ti2": "3 N at 2.08 Å, 3 Ga at 2.77 Å and 9 Ti (3 at 2.89 and 6 at 3.01 Å)", "Ga": "6 Ti at 2.77 Å and 6 Ga at 3.01 Å [anticuboctahedron]", "Ge": "6 Ti at 2.69 Å and 6 Ge at 3.01 Å [anticuboctahedron]", "N": "6 Ti (3 at 2.08 and 3 at 2.10 Å) [NTi₆ octahedron]"}, "lowest_mixture_of_other_formulas": [{"formula": "GaTi4N3", "space_group": "P6_3/mmc", "share_of_atoms": 0.559, "formation_energy_eV_per_atom": -1.653, "structure_is_by_analogy": true}, {"formula": "Ti5Ge3N", "space_group": "P6_3/mcm", "share_of_atoms": 0.364, "formation_energy_eV_per_atom": -1.053, "structure_is_by_analogy": true}, {"formula": "TiGa3", "space_group": "I4/mmm", "share_of_atoms": 0.073, "formation_energy_eV_per_atom": -0.397, "structure_is_from": "the Materials Project"}, {"formula": "Ge", "share_of_atoms": 0.004}], "energy_above_that_mixture_meV_per_atom": 28}, "structure": {"cell": {"a": 3.012, "c": 13.043}, "sites": [["Ti", "2g", 0, 0, 0.3424], ["Ti", "2h", "1/3", "2/3", 0.1655], ["Ga", "1a", 0, 0, 0], ["Ge", "1d", "1/3", "2/3", 0.5], ["N", "2i", "2/3", "1/3", 0.2525]], "relaxed_in": "r²SCAN", "before_relaxation": {"source": "a calculated one from the Open Quantum Materials Database", "space_group": "P-6m2", "cell": {"a": 3.012, "c": 13.128}, "sites": [["Ti", "2g", 0, 0, 0.3416], ["Ti", "2h", "1/3", "2/3", 0.1644], ["Ga", "1a", 0, 0, 0], ["Ge", "1d", "1/3", "2/3", 0.5], ["N", "2i", "2/3", "1/3", 0.2515]]}}, "notes_on_the_results": {"notes": ["Through its 3 N, each Ti shares edges with 3 Ti, and corners with 9 Ti (Ti–N–Ti 92 to 179°). That count leaves out Ga and Ge.", "The formation energy is relative to ω-Ti (lower in r²SCAN than its usual form), α-Ga, diamond Ge and N₂ molecules.", "No lower state came from starting with parallel spins."]}, "run_times": {"relaxation_and_ground_state": ["The learned potential PET-MAD, first guess at the structure, which DFT may not use (8 atoms): 14 s on 4 vCPUs (AMD EPYC).", "r²SCAN single point, 5 runs (8 atoms): from 8 s (432 k-points, light settings) to 16 s (1,024 k-points) on 4 vCPUs (AMD EPYC), summing to 59 s.", "r²SCAN relaxation (8 atoms, 432 k-points, 5 steps): 13 s on 4 vCPUs (AMD EPYC).", "r²SCAN relaxation (8 atoms, 1,024 k-points, 5 steps): 11 s on 16 vCPUs (AMD EPYC).", "r²SCAN single point with band energies (8 atoms, 507 k-points, bands at 174 k-points): 24 s on 4 vCPUs (AMD EPYC).", "Together these used 10 vCPU-minutes."]}}